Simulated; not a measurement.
{"formula": "Nd2CuO4", "space_group": "I4/mmm", "property": "relaxed structure and ground state", "method": {"name": "r²SCAN+rVV10", "program": "our DFT code", "in_general": "The crystal is relaxed with density functional theory in our DFT code, a plane-wave PAW code, using r²SCAN+rVV10, with spin. That is r²SCAN, a meta-GGA functional, with the nonlocal rVV10 term for dispersion forces. DFT starts from a learned potential's guess (PET-MAD or PET-OMat) where that lies near the starting structure, and from the starting structure too where the guess goes far. A few collinear magnetic orders are tried wherever a moment survives, and the relaxation keeps the starting symmetry unless such an order lowers it. All this is at 0 K, for perfectly ordered crystals, without zero-point energy, spin–orbit coupling or a Hubbard U.", "caveats": ["Holding 4f in the core leaves false steps in formation energy. Beyond La's own error against measurement, our sesquioxides in plain r²SCAN are bound too weakly by 0.4 eV for each Pr, 0.25 for Nd and 0.1 for Sm, and too strongly by up to 0.1 for Tb to Er and 0.2 for Tm.", "The steps are smaller in alloys. The energy above competing phases mostly cancels these steps. A frozen 4f shell overstates the lanthanides' contraction. In our r²SCAN tests against measured cells, insulators' volumes were typically 2% too large with Pr or Nd and 1 to 2% too small with Dy to Tm, against 0.5% too large with Y, La or Lu.", "Our PAW files hold the 4f electrons of Nd in the core, as those of a trivalent ion, so its 4f moments and levels are left out unless a method treats that shell by name."]}, "notes": ["Nd is calculated as trivalent, with its 4f electrons held in the core, so their moment and levels are left out. Its PAW file is pslibrary's, regenerated by Quantum ESPRESSO 7.5's atomic code with an added f projector that was set by agreement with VASP.", "Holding 4f in the core leaves false steps in formation energy. Beyond La's own error against measurement, our sesquioxides in plain r²SCAN are bound too weakly by 0.4 eV for each Pr, 0.25 for Nd and 0.1 for Sm, and too strongly by up to 0.1 for Tb to Er and 0.2 for Tm. Gd's and Lu's, with 4f in the valence, are 0.15 and 0.2 too weak on that scale. The steps are smaller in alloys. The energy above competing phases mostly cancels these steps. A frozen 4f shell overstates the lanthanides' contraction. In our r²SCAN tests against measured cells, insulators' volumes were typically 2% too large with Pr or Nd and 1 to 2% too small with Dy to Tm, against 0.5% too large with Y, La or Lu."], "structure": {"cell": {"a": 3.938, "c": 12.207}, "sites": [["Nd", "4e", 0, 0, 0.3514], ["Cu", "2a", 0, 0, 0], ["O", "4c", 0, 0.5, 0], ["O", "4d", 0, 0.5, 0.25]], "relaxed_in": "r²SCAN+rVV10", "starting_structure": "a measured one from the Crystallography Open Database", "before_relaxation": {"space_group": "I4/mmm", "cell": {"a": 3.949, "c": 12.187}, "sites": [["Nd", "4e", 0, 0, 0.3511], ["Cu", "2a", 0, 0, 0], ["O", "4c", 0, 0.5, 0], ["O", "4d", 0, 0.5, 0.25]]}}, "values": {"volume_Å3_per_atom": 13.52, "density_g_per_cm3": 7.3, "formation_energy_eV_per_atom": -2.884, "band_gap_eV": 0.27, "least_direct_gap_eV": 0.81, "magnetic_order_without_4f_moments": "antiferromagnetic", "net_spin_moment_without_4f_moments_μB_per_formula_unit": 0.0, "largest_atomic_spin_moment_without_4f_moments_μB": 0.48}, "measured": ["Measured at 293 K: a = 3.949 Å and c = 12.187 Å (Makarova et al., Acta Crystallographica B, 1996; COD 2101454). The relaxed volume is 0.4% smaller. In the measured cell, the relaxed fractional coordinates put every atom within 0.01 Å of its measured place."], "notes_on_the_results": {"notes": ["Relaxed Nd₂CuO₄: space group I4/mmm, 7 atoms in the primitive cell, 13.52 Å³ per atom, 7.30 g/cm³", "Neighbours: Nd has 8 O (4 at 2.33 and 4 at 2.68 Å) [NdO₈ cube]. Cu has 4 O at 1.97 Å [CuO₄ square]. O1 has 2 Cu at 1.97 Å (180° apart) and 4 Nd at 2.68 Å. O2 has 4 Nd at 2.33 Å. The shortest Nd–Cu distance is 3.32 Å, Nd–Nd 3.63 Å and Cu–Cu 3.94 Å.", "Formation energy: −2.884 eV per atom, from double hcp Nd (space group P6_3/mmc), fcc Cu (space group Fm-3m) and O₂ molecules.", "Magnetism: antiferromagnetic, with no net moment. Spins are opposed in all of the Cu–Cu pairs at 3.94 Å and in none at 5.57 Å. The spins form alternating (110) layers, 2.8 Å apart. The pairs that O bridges at over 140° are Cu–O–Cu at 3.94 Å (180°), all opposed. The moments within atomic spheres, whose radii are about 0.4 of each atom's shortest bond and so grow with it, are Cu ±0.48 μB. Nd's 4f moment is left out, since its 4f electrons are held in the core.", "This is the lowest state found from seven collinear starts. On the structure relaxed from parallel spins, rougher runs with fewer k-points give the states these energies in meV per Cu, by the share of Cu–Cu pairs that are opposed: this order (all at 3.94 Å and half at 6.71 Å), −68; none at 3.94 Å and all at 6.71 Å (0.2 μB on Cu), −15.0; no moments, 0. With each relaxed and with the full k-points, this state lies 44 meV per Cu below the state without moments. In the list, the states at −15.0 and 0 are metals.", "Band gap (r²SCAN+rVV10): 0.27 eV, indirect. The least direct gap is 0.81 eV. That is in the zone of the magnetic cell, which is twice as large as the crystal's primitive cell and folds its bands."]}, "run_times": {"this_calculation": ["Our DFT code, r²SCAN+rVV10 single point, 9 runs: from 6 s (7 atoms, 243 k-points, light settings) to 47 s (7 atoms, 100 k-points, spin-polarised) on 4 vCPUs, summing to 2.4 min.", "Our DFT code, r²SCAN+rVV10 single point, 4 runs (14 atoms, spin-polarised): from 12 s (128 k-points, light settings) to 20 s (200 k-points) on 16 vCPUs, summing to 58 s.", "Our DFT code, r²SCAN+rVV10 relaxation, 7 runs (spin-polarised): from 13 s (7 atoms, 400 k-points, 5 steps) to 2.7 min (14 atoms, 200 k-points, 6 steps) on 16 vCPUs, summing to 7.6 min.", "Our DFT code, r²SCAN+rVV10 single point with band energies, 3 runs (14 atoms, 200 k-points, spin-polarised): from 13 s (bands at 51 k-points) to 23 s (bands at 59 k-points) on 16 vCPUs, summing to 58 s.", "Together these used 2.7 vCPU-hours."]}}